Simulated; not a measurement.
{"series": "Wet etching of Zr(OH)₃–OZr(OH)₃, with 3 further water molecules", "what_changes": "the etchant", "about": "These values are gathered from the members' own records, and the series may have further members that aren't given here. A pair of members is compared in the methods that have both. The methods disagree on it if two put it in opposite orders, each by more than any stated margin, and it's otherwise too close to tell if one is within that margin. Signs are counted likewise. A percentage is null where the mean size is within the margin. Agreement between methods doesn't show that they're right.", "quantities": [{"quantity": "the free-energy barrier at 25 °C, in kJ/mol, as the largest rise from the separate reactants, their complex or an intermediate", "methods_and_checks": ["Each cluster is a free molecule, whose name gives the bond that breaks after a dash, or as atoms 1 and 2 of its SMILES, and one step's rate isn't a film's etch rate. The functionals' values are def2-TZVPD single points by PySCF 2.15.1, in SMD water unless another continuum is named, on B3LYP-D4's structures, which a learned potential proposed, and with B3LYP-D4's vibrations. Any CCSD(T) is Psi4 1.11's DLPNO, with MP2's correction to the basis limit and ωB97M-V's solvation. The separate reactants are the cluster alone, and the etchant with its waters, each at 1 mol/L but for water, which is pure. Every method's barrier is along the path whose top is the lowest found by ωB97M-V, though it may start from a minimum beside that path, and every method's highest free energy is on that same path, which needn't be the lowest by the other methods. These calculations missed their check against measurements. ωB97M-V's barriers are 13 kJ/mol (17%) off on average for molecules in water, and order 49 of 53 clearly different pairs rightly, but its differences are about as far off as the measured ones are large. Against films' etch rates it's 27 kJ/mol (30%) off for Si, Ge and their compounds, and 44 (54%) too low for metals' oxides. It orders only 24 of 35 clear pairs of films rightly, and wrongly makes nitride faster than silica in dilute HF, and Ge slower than Si in H₂O₂.", "A metal starts with at most four neighbours here, fewer than it has in many solids, and so may react far more easily than its film. Its levels include its uptake of water, which is taken to be fast, so they aren't like for like with a nonmetal's. It can take up only the case's own few waters, which it shares with any second metal, so it may still have too few.", {"for": ["OH⁻", "H₃O⁺ (hydrolysis)", "water, helped by NH₃"], "about": "Water's own path also runs in such a bath, so a barrier above water's doesn't mean that this etchant slows the step."}, {"for": ["two HF", "HF with H₃O⁺", "HF₂⁻ with NH₄⁺", "H₂SO₄", "HCl", "HBr"], "about": "The etchant's parts start together, and the cost of bringing them together from a dilute bath is left out."}], "members": [{"member": "water", "note": "Hydrolysis.", "ωB97M-V": 52.9, "PBE0-D3(BJ)": 45.8, "r²SCAN-D4": 46.9, "LC-ωPBE-D3(BJ)": 51.5, "ωB97M-V in C-PCM": 58.6}, {"member": "OH⁻", "note": "Hydrolysis.", "ωB97M-V": 47.3, "PBE0-D3(BJ)": 40.9, "r²SCAN-D4": 42.3, "LC-ωPBE-D3(BJ)": 47.7, "ωB97M-V in C-PCM": 49.0}, {"member": "H₃O⁺ (hydrolysis)", "note": "Hydrolysis.", "ωB97M-V": 53.5, "PBE0-D3(BJ)": 44.2, "r²SCAN-D4": 45.6, "LC-ωPBE-D3(BJ)": 51.2, "ωB97M-V in C-PCM": 58.9}, {"member": "HF", "note": "Binding first.", "ωB97M-V": 55.1, "PBE0-D3(BJ)": 45.0, "r²SCAN-D4": 47.5, "LC-ωPBE-D3(BJ)": 54.1, "ωB97M-V in C-PCM": 66.2}, {"member": "F⁻", "note": "Binding first.", "ωB97M-V": 53.6, "PBE0-D3(BJ)": 45.1, "r²SCAN-D4": 46.4, "LC-ωPBE-D3(BJ)": 53.2, "ωB97M-V in C-PCM": 63.1}, {"member": "HF₂⁻", "note": "Binding first.", "ωB97M-V": 49.3, "PBE0-D3(BJ)": 47.8, "r²SCAN-D4": 42.8, "LC-ωPBE-D3(BJ)": 50.5, "ωB97M-V in C-PCM": 44.7}, {"member": "two HF", "note": "Binding first. Its zero leaves out the coming together of HF and HF from a dilute bath, whose free energy is +4 kJ/mol by ωB97M-V at 1 mol/L, from three waters round each. Its record lists a doubt.", "ωB97M-V": 56.4, "PBE0-D3(BJ)": 48.1, "r²SCAN-D4": 45.8, "LC-ωPBE-D3(BJ)": 51.8, "ωB97M-V in C-PCM": 66.5}, {"member": "HF with H₃O⁺", "note": "Binding first. Its zero leaves out the coming together of HF and H₃O⁺ from a dilute bath, whose free energy is +21 kJ/mol by ωB97M-V at 1 mol/L, from three waters round each.", "ωB97M-V": 50.0, "PBE0-D3(BJ)": 42.7, "r²SCAN-D4": 44.7, "LC-ωPBE-D3(BJ)": 49.4, "ωB97M-V in C-PCM": 59.0}, {"member": "HF₂⁻ with NH₄⁺", "note": "Binding first. Its zero leaves out the coming together of HF₂⁻ and NH₄⁺ from a dilute bath, whose free energy is +11 kJ/mol by ωB97M-V at 1 mol/L, from three waters round each.", "ωB97M-V": 47.7, "PBE0-D3(BJ)": 40.6, "r²SCAN-D4": 43.6, "LC-ωPBE-D3(BJ)": 47.5, "ωB97M-V in C-PCM": 63.1}, {"member": "H₃PO₄", "note": "Binding first.", "ωB97M-V": 54.5, "PBE0-D3(BJ)": 51.5, "r²SCAN-D4": 49.5, "LC-ωPBE-D3(BJ)": 55.0, "ωB97M-V in C-PCM": 58.5}, {"member": "H₂PO₄⁻", "note": "Binding first.", "ωB97M-V": 46.2, "PBE0-D3(BJ)": 42.6, "r²SCAN-D4": 41.9, "LC-ωPBE-D3(BJ)": 44.3, "ωB97M-V in C-PCM": 54.4}, {"member": "H₂SO₄", "note": "Binding first. Its zero leaves out the coming together of HSO₄⁻ and H₃O⁺ from a dilute bath, whose free energy is +21 kJ/mol by ωB97M-V at 1 mol/L, from three waters round each.", "ωB97M-V": 51.2, "PBE0-D3(BJ)": 44.9, "r²SCAN-D4": 49.1, "LC-ωPBE-D3(BJ)": 48.9, "ωB97M-V in C-PCM": 68.4}, {"member": "HCl", "note": "Binding first. Its zero leaves out the coming together of Cl⁻ and H₃O⁺ from a dilute bath, whose free energy is +22 kJ/mol by ωB97M-V at 1 mol/L, from three waters round each.", "ωB97M-V": 50.4, "PBE0-D3(BJ)": 40.9, "r²SCAN-D4": 44.1, "LC-ωPBE-D3(BJ)": 48.6, "ωB97M-V in C-PCM": 60.3}, {"member": "HBr", "note": "Binding first. Its zero leaves out the coming together of Br⁻ and H₃O⁺ from a dilute bath, whose free energy is +25 kJ/mol by ωB97M-V at 1 mol/L, from three waters round each.", "ωB97M-V": 53.8, "PBE0-D3(BJ)": 44.1, "r²SCAN-D4": 45.5, "LC-ωPBE-D3(BJ)": 52.0, "ωB97M-V in C-PCM": 60.9}, {"member": "Cl⁻", "note": "Binding first.", "ωB97M-V": 54.0, "PBE0-D3(BJ)": 44.9, "r²SCAN-D4": 46.7, "LC-ωPBE-D3(BJ)": 53.2, "ωB97M-V in C-PCM": 61.1}, {"member": "NH₃", "note": "Binding first.", "ωB97M-V": 66.0, "PBE0-D3(BJ)": 57.5, "r²SCAN-D4": 59.5, "LC-ωPBE-D3(BJ)": 65.7, "ωB97M-V in C-PCM": 80.1}, {"member": "water, helped by NH₃", "note": "Hydrolysis. Its record lists a doubt.", "ωB97M-V": 46.7, "PBE0-D3(BJ)": 38.6, "r²SCAN-D4": 40.1, "LC-ωPBE-D3(BJ)": 46.0, "ωB97M-V in C-PCM": 55.9}, {"member": "NH₂OH, by its O", "note": "Binding first.", "ωB97M-V": 53.9, "PBE0-D3(BJ)": 44.1, "r²SCAN-D4": 48.0, "LC-ωPBE-D3(BJ)": 50.7, "ωB97M-V in C-PCM": 65.1}, {"member": "HO₂⁻, keeping its O–O bond", "note": "Binding first.", "ωB97M-V": 42.8, "PBE0-D3(BJ)": 42.3, "r²SCAN-D4": 37.2, "LC-ωPBE-D3(BJ)": 40.7, "ωB97M-V in C-PCM": 43.4}, {"member": "H₂O₂, keeping its O–O bond", "note": "Binding first.", "ωB97M-V": 53.8, "PBE0-D3(BJ)": 47.6, "r²SCAN-D4": 48.7, "LC-ωPBE-D3(BJ)": 53.6, "ωB97M-V in C-PCM": 55.0}, {"member": "acetic acid", "note": "Binding first.", "ωB97M-V": 49.9, "PBE0-D3(BJ)": 42.5, "r²SCAN-D4": 43.1, "LC-ωPBE-D3(BJ)": 48.4, "ωB97M-V in C-PCM": 59.4}, {"member": "oxalic acid", "note": "Binding first. Its record lists a doubt.", "ωB97M-V": 50.4, "PBE0-D3(BJ)": 48.9, "r²SCAN-D4": 47.3, "LC-ωPBE-D3(BJ)": 50.3, "ωB97M-V in C-PCM": 60.1}], "agreement": {"margin": 4.0, "all methods": {"on_each_member's_sign": {"agree": 22, "disagree": 0}, "on_each_pair's_order": {"agree": 37, "disagree": 21, "too_close_to_tell": 173}}, "PBE0-D3(BJ) against ωB97M-V": {"on_each_member's_sign": {"agree": 22, "disagree": 0}, "on_each_pair's_order": {"agree": 61, "disagree": 0, "too_close_to_tell": 170}, "mean_difference": -6.76, "mean_absolute_difference_as_percent_of_the_mean_size": 13.1, "mean_absolute_difference_in_changes_between_members_as_percent_of_their_mean_size": 64.7}, "r²SCAN-D4 against ωB97M-V": {"on_each_member's_sign": {"agree": 22, "disagree": 0}, "on_each_pair's_order": {"agree": 77, "disagree": 0, "too_close_to_tell": 154}, "mean_difference": -6.05, "mean_absolute_difference_as_percent_of_the_mean_size": 11.7, "mean_absolute_difference_in_changes_between_members_as_percent_of_their_mean_size": 41.3}, "LC-ωPBE-D3(BJ) against ωB97M-V": {"on_each_member's_sign": {"agree": 22, "disagree": 0}, "on_each_pair's_order": {"agree": 85, "disagree": 0, "too_close_to_tell": 146}, "mean_difference": -1.14, "mean_absolute_difference_as_percent_of_the_mean_size": 2.6, "mean_absolute_difference_in_changes_between_members_as_percent_of_their_mean_size": 29.9}, "ωB97M-V in C-PCM against ωB97M-V": {"on_each_member's_sign": {"agree": 22, "disagree": 0}, "on_each_pair's_order": {"agree": 84, "disagree": 4, "too_close_to_tell": 143}, "mean_difference": 7.83, "mean_absolute_difference_as_percent_of_the_mean_size": 15.9, "mean_absolute_difference_in_changes_between_members_as_percent_of_their_mean_size": 114.2}}}, {"quantity": "the path's highest free energy above the separate reactants at 25 °C, in kJ/mol", "methods_and_checks": ["Each cluster is a free molecule, whose name gives the bond that breaks after a dash, or as atoms 1 and 2 of its SMILES, and one step's rate isn't a film's etch rate. The functionals' values are def2-TZVPD single points by PySCF 2.15.1, in SMD water unless another continuum is named, on B3LYP-D4's structures, which a learned potential proposed, and with B3LYP-D4's vibrations. Any CCSD(T) is Psi4 1.11's DLPNO, with MP2's correction to the basis limit and ωB97M-V's solvation. The separate reactants are the cluster alone, and the etchant with its waters, each at 1 mol/L but for water, which is pure. Every method's barrier is along the path whose top is the lowest found by ωB97M-V, though it may start from a minimum beside that path, and every method's highest free energy is on that same path, which needn't be the lowest by the other methods. These calculations missed their check against measurements. ωB97M-V's barriers are 13 kJ/mol (17%) off on average for molecules in water, and order 49 of 53 clearly different pairs rightly, but its differences are about as far off as the measured ones are large. Against films' etch rates it's 27 kJ/mol (30%) off for Si, Ge and their compounds, and 44 (54%) too low for metals' oxides. It orders only 24 of 35 clear pairs of films rightly, and wrongly makes nitride faster than silica in dilute HF, and Ge slower than Si in H₂O₂.", "A metal starts with at most four neighbours here, fewer than it has in many solids, and so may react far more easily than its film. Its levels include its uptake of water, which is taken to be fast, so they aren't like for like with a nonmetal's. It can take up only the case's own few waters, which it shares with any second metal, so it may still have too few.", {"for": ["OH⁻", "H₃O⁺ (hydrolysis)", "water, helped by NH₃"], "about": "Water's own path also runs in such a bath, so a barrier above water's doesn't mean that this etchant slows the step."}, {"for": ["two HF", "HF with H₃O⁺", "HF₂⁻ with NH₄⁺", "H₂SO₄", "HCl", "HBr"], "about": "The etchant's parts start together, and the cost of bringing them together from a dilute bath is left out."}], "members": [{"member": "water", "ωB97M-V": -35.6, "PBE0-D3(BJ)": -12.7, "r²SCAN-D4": -34.3, "LC-ωPBE-D3(BJ)": -33.0, "ωB97M-V in C-PCM": -73.4}, {"member": "OH⁻", "ωB97M-V": -71.8, "PBE0-D3(BJ)": -43.0, "r²SCAN-D4": -66.1, "LC-ωPBE-D3(BJ)": -62.0, "ωB97M-V in C-PCM": -123.4}, {"member": "H₃O⁺ (hydrolysis)", "ωB97M-V": -56.4, "PBE0-D3(BJ)": -33.3, "r²SCAN-D4": -50.3, "LC-ωPBE-D3(BJ)": -52.3, "ωB97M-V in C-PCM": -91.9}, {"member": "HF", "ωB97M-V": -56.0, "PBE0-D3(BJ)": -28.1, "r²SCAN-D4": -50.2, "LC-ωPBE-D3(BJ)": -51.3}, {"member": "F⁻", "ωB97M-V": -28.3, "PBE0-D3(BJ)": -1.4, "r²SCAN-D4": -27.2, "LC-ωPBE-D3(BJ)": -17.7, "ωB97M-V in C-PCM": -74.5}, {"member": "HF₂⁻", "ωB97M-V": -33.6, "PBE0-D3(BJ)": -10.3, "r²SCAN-D4": -37.0, "LC-ωPBE-D3(BJ)": -28.1}, {"member": "two HF", "ωB97M-V": -66.6, "PBE0-D3(BJ)": -46.6, "r²SCAN-D4": -67.7, "LC-ωPBE-D3(BJ)": -64.2, "ωB97M-V in C-PCM": -100.5}, {"member": "HF with H₃O⁺", "ωB97M-V": -102.8, "PBE0-D3(BJ)": -75.9, "r²SCAN-D4": -93.3, "LC-ωPBE-D3(BJ)": -94.4, "ωB97M-V in C-PCM": -136.4}, {"member": "HF₂⁻ with NH₄⁺", "ωB97M-V": -55.5, "PBE0-D3(BJ)": -37.4, "r²SCAN-D4": -58.1, "LC-ωPBE-D3(BJ)": -52.1, "ωB97M-V in C-PCM": -92.7}, {"member": "H₃PO₄", "ωB97M-V": -75.0, "PBE0-D3(BJ)": -63.5, "r²SCAN-D4": -79.7, "LC-ωPBE-D3(BJ)": -77.2, "ωB97M-V in C-PCM": -99.0}, {"member": "H₂PO₄⁻", "ωB97M-V": -68.0, "PBE0-D3(BJ)": -50.2, "r²SCAN-D4": -68.4, "LC-ωPBE-D3(BJ)": -70.5, "ωB97M-V in C-PCM": -106.2}, {"member": "H₂SO₄", "ωB97M-V": -107.6, "PBE0-D3(BJ)": -85.1, "r²SCAN-D4": -98.5, "LC-ωPBE-D3(BJ)": -103.9, "ωB97M-V in C-PCM": -135.4}, {"member": "HCl", "ωB97M-V": -73.7, "PBE0-D3(BJ)": -48.3, "r²SCAN-D4": -63.0, "LC-ωPBE-D3(BJ)": -70.6, "ωB97M-V in C-PCM": -115.9}, {"member": "HBr", "ωB97M-V": -65.0, "PBE0-D3(BJ)": -40.9, "r²SCAN-D4": -54.9, "LC-ωPBE-D3(BJ)": -62.7, "ωB97M-V in C-PCM": -107.6}, {"member": "Cl⁻", "ωB97M-V": -12.0, "PBE0-D3(BJ)": 6.2, "r²SCAN-D4": -15.1, "LC-ωPBE-D3(BJ)": -7.3, "ωB97M-V in C-PCM": -60.2}, {"member": "NH₃", "ωB97M-V": -28.2, "PBE0-D3(BJ)": -7.7, "r²SCAN-D4": -26.2, "LC-ωPBE-D3(BJ)": -25.2, "ωB97M-V in C-PCM": -64.5}, {"member": "water, helped by NH₃", "ωB97M-V": -48.3, "PBE0-D3(BJ)": -29.1, "r²SCAN-D4": -51.6, "LC-ωPBE-D3(BJ)": -48.3, "ωB97M-V in C-PCM": -86.9}, {"member": "NH₂OH, by its O", "ωB97M-V": -44.0, "PBE0-D3(BJ)": -25.7, "r²SCAN-D4": -46.4, "LC-ωPBE-D3(BJ)": -44.8, "ωB97M-V in C-PCM": -75.4}, {"member": "HO₂⁻, keeping its O–O bond", "ωB97M-V": -68.5, "PBE0-D3(BJ)": -40.3, "r²SCAN-D4": -64.2, "LC-ωPBE-D3(BJ)": -58.1, "ωB97M-V in C-PCM": -115.7}, {"member": "H₂O₂, keeping its O–O bond", "ωB97M-V": -50.9, "PBE0-D3(BJ)": -26.8, "r²SCAN-D4": -53.2, "LC-ωPBE-D3(BJ)": -43.8, "ωB97M-V in C-PCM": -90.5}, {"member": "acetic acid", "ωB97M-V": -58.6, "PBE0-D3(BJ)": -36.0, "r²SCAN-D4": -53.9, "LC-ωPBE-D3(BJ)": -57.3, "ωB97M-V in C-PCM": -84.1}, {"member": "oxalic acid", "ωB97M-V": -86.4, "PBE0-D3(BJ)": -72.6, "r²SCAN-D4": -87.4, "LC-ωPBE-D3(BJ)": -87.5, "ωB97M-V in C-PCM": -91.7}]}, {"quantity": "the free energy of the whole reaction with the neutral reagent, between separate molecules with no explicit water at 25 °C, in kJ/mol", "methods_and_checks": ["Each cluster is a free molecule, whose name gives the bond that breaks after a dash, or as atoms 1 and 2 of its SMILES, and one step's rate isn't a film's etch rate. The functionals' values are def2-TZVPD single points by PySCF 2.15.1, in SMD water unless another continuum is named, on B3LYP-D4's structures, which a learned potential proposed, and with B3LYP-D4's vibrations. Any CCSD(T) is Psi4 1.11's DLPNO, with MP2's correction to the basis limit and ωB97M-V's solvation. The separate reactants are the cluster alone, and the etchant with its waters, each at 1 mol/L but for water, which is pure.", "Against eight measured equilibria, ωB97M-V's net reactions are 28 kJ/mol (109%) too favourable for the four in which HF replaces a borate's OH, and 6 (47%) off on average for the rest.", {"for": ["HF"], "about": "Against the NBS tables (Wagman et al., J. Phys. Chem. Ref. Data 11, Suppl. 2, 1982), ωB97M-V in SMD hydrates a lone HF 14 kJ/mol (43%) too weakly, and a water 4 kJ/mol (16%) too strongly, which by itself makes the side with HF too high."}], "members": [{"member": "water", "ωB97M-V": 3.5, "PBE0-D3(BJ)": 7.0, "r²SCAN-D4": 6.9, "LC-ωPBE-D3(BJ)": 4.0, "CCSD(T)": 14.0, "ωB97M-V in C-PCM": -0.5}, {"member": "HF", "ωB97M-V": -51.7, "PBE0-D3(BJ)": -47.3, "r²SCAN-D4": -50.2, "LC-ωPBE-D3(BJ)": -54.2, "CCSD(T)": -39.8, "ωB97M-V in C-PCM": -50.4}, {"member": "H₃PO₄", "ωB97M-V": -19.7, "PBE0-D3(BJ)": -18.8, "r²SCAN-D4": -15.9, "LC-ωPBE-D3(BJ)": -23.1, "CCSD(T)": -13.1, "ωB97M-V in C-PCM": -10.2}, {"member": "H₂SO₄", "note": "The form of O=S(=O)(O)[O][Zr]([OH])([OH])[OH] that is used has O(S) and OH₂(Zr) in place of the named form's OH(S) and OH(Zr), since none was found that is clearly lower by ωB97M-V.", "ωB97M-V": -33.4, "PBE0-D3(BJ)": -32.2, "r²SCAN-D4": -27.6, "LC-ωPBE-D3(BJ)": -38.9, "CCSD(T)": -26.8, "ωB97M-V in C-PCM": 5.6}, {"member": "HCl", "ωB97M-V": -37.3, "PBE0-D3(BJ)": -38.6, "r²SCAN-D4": -36.4, "LC-ωPBE-D3(BJ)": -35.2, "CCSD(T)": -31.0, "ωB97M-V in C-PCM": -39.5}, {"member": "HBr", "ωB97M-V": -37.9, "PBE0-D3(BJ)": -40.4, "r²SCAN-D4": -36.6, "LC-ωPBE-D3(BJ)": -35.9, "CCSD(T)": -33.4, "ωB97M-V in C-PCM": -41.1}, {"member": "NH₃", "note": "The form of [NH2][Zr]([OH])([OH])[OH] that is used has NH₃(Zr) and O(Zr) in place of the named form's NH₂(Zr) and OH(Zr), since none was found that is clearly lower by ωB97M-V.", "ωB97M-V": 69.9, "PBE0-D3(BJ)": 67.2, "r²SCAN-D4": 69.0, "LC-ωPBE-D3(BJ)": 68.4, "CCSD(T)": 58.3, "ωB97M-V in C-PCM": 80.0}, {"member": "NH₂OH, by its O", "ωB97M-V": -12.9, "PBE0-D3(BJ)": -12.8, "r²SCAN-D4": -16.1, "LC-ωPBE-D3(BJ)": -14.9, "CCSD(T)": -8.0, "ωB97M-V in C-PCM": -21.9}, {"member": "H₂O₂, keeping its O–O bond", "ωB97M-V": 1.4, "PBE0-D3(BJ)": 6.0, "r²SCAN-D4": -2.0, "LC-ωPBE-D3(BJ)": 5.1, "CCSD(T)": 5.0, "ωB97M-V in C-PCM": -3.9}, {"member": "acetic acid", "ωB97M-V": 8.8, "PBE0-D3(BJ)": 10.5, "r²SCAN-D4": 12.6, "LC-ωPBE-D3(BJ)": 6.9, "CCSD(T)": 16.2, "ωB97M-V in C-PCM": 13.1}, {"member": "oxalic acid", "ωB97M-V": -3.6, "PBE0-D3(BJ)": -4.2, "r²SCAN-D4": -2.1, "LC-ωPBE-D3(BJ)": -6.5, "CCSD(T)": 3.9, "ωB97M-V in C-PCM": 7.8}], "agreement": {"margin": 4.0, "all methods": {"on_each_member's_sign": {"agree": 7, "disagree": 2, "too_close_to_tell": 2}, "on_each_pair's_order": {"agree": 41, "disagree": 7, "too_close_to_tell": 7}}, "PBE0-D3(BJ) against ωB97M-V": {"on_each_member's_sign": {"agree": 8, "disagree": 0, "too_close_to_tell": 3}, "on_each_pair's_order": {"agree": 51, "disagree": 0, "too_close_to_tell": 4}, "mean_difference": 0.845, "mean_absolute_difference_as_percent_of_the_mean_size": 8.4, "mean_absolute_difference_in_changes_between_members_as_percent_of_their_mean_size": 8.4}, "r²SCAN-D4 against ωB97M-V": {"on_each_member's_sign": {"agree": 8, "disagree": 0, "too_close_to_tell": 3}, "on_each_pair's_order": {"agree": 50, "disagree": 0, "too_close_to_tell": 5}, "mean_difference": 1.32, "mean_absolute_difference_as_percent_of_the_mean_size": 10.5, "mean_absolute_difference_in_changes_between_members_as_percent_of_their_mean_size": 9.3}, "LC-ωPBE-D3(BJ) against ωB97M-V": {"on_each_member's_sign": {"agree": 8, "disagree": 0, "too_close_to_tell": 3}, "on_each_pair's_order": {"agree": 49, "disagree": 0, "too_close_to_tell": 6}, "mean_difference": -1.04, "mean_absolute_difference_as_percent_of_the_mean_size": 10.0, "mean_absolute_difference_in_changes_between_members_as_percent_of_their_mean_size": 8.9}, "CCSD(T) against ωB97M-V": {"on_each_member's_sign": {"agree": 8, "disagree": 0, "too_close_to_tell": 3}, "on_each_pair's_order": {"agree": 50, "disagree": 0, "too_close_to_tell": 5}, "mean_difference": 5.29, "mean_absolute_difference_as_percent_of_the_mean_size": 29.1, "mean_absolute_difference_in_changes_between_members_as_percent_of_their_mean_size": 15.9}, "ωB97M-V in C-PCM against ωB97M-V": {"on_each_member's_sign": {"agree": 7, "disagree": 1, "too_close_to_tell": 3}, "on_each_pair's_order": {"agree": 44, "disagree": 7, "too_close_to_tell": 4}, "mean_difference": 4.72, "mean_absolute_difference_as_percent_of_the_mean_size": 35.5, "mean_absolute_difference_in_changes_between_members_as_percent_of_their_mean_size": 38.0}}}]}